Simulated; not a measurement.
{"formula": "CaCu9Ag2", "space_group": "R-3m", "property": "optical response and colour of a metal", "method": {"name": "r²SCAN", "program": "dft", "known_error": "In our tests on 21 metals, its reflectance near 633 nm missed the measured one by 4 percentage points in the median, but by 19 to 28 in copper, TiN and AuAl₂, and in an earlier test by 38 in VN."}, "notes": ["The spectrum is that of independent particles, without local fields or spin–orbit coupling. The free electrons' damping isn't calculated, but taken as 0.1 eV. The transitions between bands are smeared by 0.1 eV, and their lifetimes, which would smooth peaks and dips, are left out.", "A reflectance is a flat surface's at normal incidence, and the colour is that of its mirror reflection in daylight. They and ε are means over polarisations. The film is free-standing and has that mean ε, and the sunlight is AM1.5G. The sphere is far smaller than the wavelength, and a value for a range is a mean over photon energy.", "r²SCAN puts the filled d bands of Cu too high, so any transitions from them begin too low, in a true metal by some tenths of an eV.", "The lowest plasmon is taken as the first energy at which ε₁ rises through zero with an ε₂ under 2, or under 5 if that zero is sharp. The strongest peak of energy loss can lie far higher."], "structure": {"cell": {"a": 4.95, "c": 23.769}, "sites": [["Ca", "3a", 0, 0, 0], ["Cu", "3b", 0, 0, 0.5], ["Cu", "6c", 0, 0, 0.3337], ["Cu", "18h", 0.1651, 0.8349, 0.2484], ["Ag", "6c", 0, 0, 0.1457]], "relaxed_in": "r²SCAN", "starting_structure": "a calculated one from the Alexandria database"}, "values": {"unscreened_plasma_energy_of_free_electrons_eV": 5.44, "least_unscreened_plasma_energy_over_polarisations_eV": 5.12, "polarisation_of_plasmon_and_onset": "along c", "lowest_plasmon_eV": 7.48, "interband_onset_eV": null, "reflectance_percent": {"450 nm": 57, "550 nm": 64, "633 nm": 69, "650 nm": 71}, "permittivity_at_633_nm": {"ε1": -11, "ε2": 12}, "interband_ε2": {"0.5 eV": 85, "0.75 eV": 59, "1 eV": 43, "1.25 eV": 33, "1.5 eV": 19, "2 eV": 11, "3 eV": 8.7, "5 eV": 3.5}, "plasmonic_quality_−ε1/ε2_at_633_nm": 0.96, "colour_CIELAB": {"L*": 84, "a*": 2, "b*": 5, "C*": 5}, "sunlight_absorbed_by_an_opaque_piece_percent": 28, "daylight_through_a_10_nm_film_percent": 32, "width_of_hyperbolic_range_eV": 0.0, "absorption_of_a_small_sphere_in_water_um2_per_um3": {"400 to 700 nm": 22, "700 to 1350 nm": 3.1}, "mean_interband_ε2_from_800_to_2500_nm": 44}, "ground_state": {"method": "r²SCAN", "program": "dft", "energy_above_hull_meV_per_atom": 37, "magnetic_order": "none"}, "notes_on_the_results": {"notes": ["The free electrons' plasma energy is 5.44 eV (5.1 across c and 6.0 along c). The plasmon is given for light polarised along c, where the crystal conducts best. With the transitions between bands, the lowest plasmon lies at 7.48 eV, where that polarisation's ε₁ rises through zero and ε₂, with the free electrons' part, is 1.6. By axis, the lowest plasmons are: none under 8 eV across c and 7.48 eV along c.", "For light polarised along c, the ε₂ of the transitions between bands is already over 1 at 0.3 eV, the lowest energy that is looked at, so no onset is given. A clear window, in which it stays under 1 just above the plasmon, is looked for only where the plasmon lies under 5 eV.", "At 633 nm, depending on the polarisation, it reflects 71% across c and 65% along c, a contrast of 6 points.", "The absorption of a small sphere of it in water has no strong, clear peak between 0.5 and 5 eV, but rises to 124 μm² per μm³ by 5 eV. The sphere's plasmon needs ε₁ near −3.5 and a small ε₂.", "From 7.48 eV to 8 eV, the highest that is looked at, ε₁ is negative for one polarisation and positive for another. But to count as hyperbolic it has to be larger in size than ε₂ in both, and no such range is 0.05 eV wide. Within that stretch it comes nearest at 7.76 eV, where ε is −0.32 + 1.9i across c and 0.28 + 1.7i along c."]}, "run_times": {"this_property": ["r²SCAN single point with independent-particle optics (12 atoms, 392 k-points, 169 bands, k·p interpolation between the k-points): 2.8 min on 4 vCPUs (Intel Xeon)."]}}